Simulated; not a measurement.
{"material": "A free film of polar orthorhombic (Pca2₁) ZrO2 with (010) faces, 6 layers of cations thick, at its crystal's own lattice, with 2 × (O replaced by 2 F) on each face of the cell", "series": ["A free film of polar orthorhombic (Pca2₁) ZrO2 with (010) faces, 6 layers of cations thick, at its crystal's own lattice, with both faces ended alike. What changes is the ending.", "A free film of a compound in the phase polar orthorhombic (Pca2₁) with (010) faces, 6 layers of cations thick, at its crystal's own lattice, with 2 × (O replaced by 2 F) on each face of the cell. What changes is the compound.", "A free film of ZrO2 with faces that come from the fluorite cube's {100}, 6 layers of cations thick, at its crystal's own lattice, with 2 × (O replaced by 2 F) on each face of the cell. What changes is the phase and its face.", "A free film of polar orthorhombic (Pca2₁) ZrO2 with (010) faces, 6 layers of cations thick, at its crystal's own lattice, with n × (O replaced by 2 F) on each face of the cell. What changes is the number n.", "A free film of polar orthorhombic (Pca2₁) ZrO2 with (010) faces, at its crystal's own lattice, with 2 × (O replaced by 2 F) on each face of the cell. What changes is the thickness."], "method": "Plane-wave PAW DFT in VASP 6.6.1, with static nuclei and a 600 eV cutoff, on a neutral periodic film of Zr12O20F8 with 14 Å of vacuum and a dipole correction. It was cut from the crystal's r²SCAN+rVV10 structure (indexed on a cell of 5.273, 5.062 and 5.085 Å at 90.0°, 90.0° and 90.0°), with a face of 5.085 × 5.273 Å at 90.0°. Energies are on a 2×2 k-mesh that is shifted off Γ. Levels are on a 2×2 one with Γ, which can miss a band's edge, and so are HSE06's energies, as differences from r²SCAN+rVV10's. One-shot HSE06 is HSE06's energy and levels on r²SCAN+rVV10's orbitals, without self-consistency. There is no vibrational energy, substrate or electrode. The learned potential PET-MAD, with an electrostatic term of ours, relaxed 519 arrangements of a face on 1 cut of the crystal, with the inside held, and then 31 whole films. It also relaxed 14 starts made from the forms that like films take at another thickness or strain, in a smaller cell or in a like compound. This film comes from such a start. With steps from PET-MAD, r²SCAN+rVV10 relaxed 6 structures, and this is the lowest that keeps the phase. The others ended +0.00, +0.00, +0.00, +0.00 and +1.03 eV from it. One that only DFT keeps may have little or no barrier against leaving its phase. No larger cell was searched, and no other phase unless this film or a like one fell into it. Every atom was free, with no symmetry. The other functionals' values are single points on that structure and on its crystal's. By our own marks, a film keeps its phase if at most a twentieth of its middle layers' bonds break, as few are new, and as vectors they lie within 0.35 Å of the crystal's on average. A bond that moves by over 1.2 Å counts as broken.", "known_errors": ["We have no measured energy for this sort of ending.", "The crystals' ionisation energies in HSE06, one-shot or self-consistent, against 9 from photoemission on oxides and GaN: 7% off on average (our mark is 10%), and 3 are too large in size; the changes between them are 71% off (mark 50%), and 24 of 27 go the right way. This missed our marks.", "A search with twice the effort, from another seed, found a lower form, by over 0.02 J/m², in 3 of 34 films with an ending or moved ions that keep their phase. The largest gain was 0.09 J/m², or 8% of their mean surface energy.", "The records give the forms so found, but a film with no such start may have missed as much.", "In PBEsol, Quantum ESPRESSO's energies for each area differ from VASP's by 1.1% on average, in 82 of our bare films.", "On average over the 319 of our bare ZrO2 films that had both, one-shot HSE06 differs from self-consistent HSE06 by 0.2% in the energy for each area, +0.05 eV (+0.6%) in the ionisation energy and +0.12 eV (+2.4%) in the gap."], "doubts": ["Some of these results are doubtful; see the notes after them."], "thickness_at_the_crystal's_density_nm": 1.52, "r²SCAN+rVV10_phase": "Of the 44 bonds that its middle has as cut, it has broken 0, and it has made 0 new. As vectors they lie 0.02 Å from the crystal's. The coordination there is 6.7. So it keeps its phase.", "energies": {"about": "The film's energy over that of its crystal and the gases, for the area of its two faces, so it's their mean. The cell takes up 8 HF and gives off 4 H2O, as free molecules at 0 K.", "surface_energy_J_per_m2": {"r²SCAN+rVV10": -1.31, "r²SCAN": -1.449, "PBEsol": -1.201, "LDA": -1.354, "one-shot HSE06": -1.306, "HSE06": -1.311}, "the_compound's_usual_phase": "monoclinic (P2₁/c)", "the_film's_energy_over_that_phase's_crystal_and_the_gases_meV_per_cation": {"r²SCAN+rVV10": -330.5, "r²SCAN": -354.3, "PBEsol": -282.6, "LDA": -337.6, "one-shot HSE06": -302.0, "HSE06": -303.0}, "its_own_crystal's_part_of_that_meV_per_cation": {"r²SCAN+rVV10": 34.8, "r²SCAN": 50.0, "PBEsol": 52.3, "LDA": 40.1, "one-shot HSE06": 62.4, "HSE06": 62.7}, "coverage": "7.46 × (O replaced by 2 F) per nm²", "energy_of_the_change_from_the_bare_film_eV": {"for": "each (O replaced by 2 F)", "r²SCAN+rVV10": -2.847, "r²SCAN": -2.771, "PBEsol": -2.435, "LDA": -2.747, "one-shot HSE06": -2.556, "HSE06": -2.558, "methods_agree_on_the_sign": "yes"}}, "r²SCAN+rVV10_stress": {"about": "The film's stress beyond its crystal's, as the mean of its two faces. It's positive where a face would shrink, and x is along the cell's first axis.", "surface_stress_N_per_m": {"xx": 1.09, "yy": 0.23, "xy": 0.0}}, "r²SCAN+rVV10_polarisation": {"cations'_mean_shift_against_the_anions_along_x_y_and_the_normal_A": {"in_the_crystal": [-0.289, 0.0, 0.0], "in_the_film's_middle": [-0.28, 0.0, 0.0]}, "about_that_shift": "The film's is the crystal's, plus the mean change in each middle cation's offset from the centre of the 8 anions that are its nearest in the unstrained crystal.", "that_shift_in_the_middle_along_the_crystal's_as_percent_of_it": 97}, "levels_eV": {"the_top's_vacuum_over_the_bottom's": {"r²SCAN+rVV10": 0.0, "r²SCAN": 0.0, "PBEsol": 0.0, "LDA": 0.0, "HSE06": 0.0}, "about_the_edges": "Against the vacuum beside each face. The film's own edges are its last filled and first empty levels, wherever in the film they lie. The crystal's edges are those of the bulk, placed by the mean potential at the middle layers' cations, so they leave out surface states and confinement.", "the_film's_own_edges": {"r²SCAN+rVV10": {"top": {"ionisation_energy": 8.09, "electron_affinity": 3.63}, "bottom": {"ionisation_energy": 8.09, "electron_affinity": 3.62}, "gap": 4.46}, "one-shot HSE06": {"top": {"ionisation_energy": 8.85, "electron_affinity": 3.13}, "bottom": {"ionisation_energy": 8.84, "electron_affinity": 3.13}, "gap": 5.72}, "HSE06": {"top": {"ionisation_energy": 8.88, "electron_affinity": 3.27}, "bottom": {"ionisation_energy": 8.88, "electron_affinity": 3.27}, "gap": 5.61}}, "the_crystal's_edges": {"r²SCAN+rVV10": {"top": {"ionisation_energy": 8.08, "electron_affinity": 3.7}, "bottom": {"ionisation_energy": 8.08, "electron_affinity": 3.7}, "gap": 4.38}, "one-shot HSE06": {"top": {"ionisation_energy": 8.83, "electron_affinity": 3.22}, "bottom": {"ionisation_energy": 8.83, "electron_affinity": 3.22}, "gap": 5.61}, "HSE06": {"top": {"ionisation_energy": 8.88, "electron_affinity": 3.37}, "bottom": {"ionisation_energy": 8.88, "electron_affinity": 3.37}, "gap": 5.51}}, "change_in_the_crystal's_ionisation_energy_from_the_bare_film_as_the_faces'_mean": {"r²SCAN+rVV10": 0.43, "one-shot HSE06": 0.43, "HSE06": 0.47, "methods_agree_on_the_sign": "yes"}}, "r²SCAN+rVV10_structure": {"about": "Coordinations are Hoppe's effective ones, with their weighted bond lengths. An anion's charge is Bader's, with its hydrogens'. A face's anions are those down to 1.2 Å under its outer layer of cations.", "space_group_within_0.05_A": "Pca2_1", "its_cut_leaves_two_like_faces": true, "the_crystal": {"coordination": 6.8, "bond_A": 2.148, "bader_charge_e": 2.68, "anions": ["4 O on 3 cations at 2.12 Å, -1.33 e", "4 O on 4 cations at 2.19 Å, -1.35 e"]}, "layers_of_cations_from_the_top": {"coordination": [6.9, 6.7, 6.7, 6.7, 6.7, 6.9], "bond_A": [2.108, 2.151, 2.147, 2.147, 2.151, 2.107], "bader_charge_e": [2.79, 2.68, 2.68, 2.68, 2.68, 2.79]}, "spacings_between_them_A": [2.699, 2.375, 2.703, 2.374, 2.699], "their_changes_from_the_crystal's_percent": [-0.2, 0.7, 0.0, 0.7, -0.2], "each_face's_anions_and_any_foreign_ones_inside": {"top": ["4 F on 2 cations at 2.12 Å, -0.74 e", "2 O on 3 cations at 2.11 Å, -1.32 e"], "bottom": ["4 F on 2 cations at 2.12 Å, -0.74 e", "2 O on 3 cations at 2.11 Å, -1.32 e"]}, "cell_A": [[5.085, 0.0, 0.0], [0.0, 5.273, 0.0], [0.0, 0.0, 29.2]], "fractional_positions": {"F": "0.9520 0.1961 0.7609; 0.4521 0.3044 0.7609; 0.0157 0.7233 0.7473; 0.5157 0.7771 0.7473; 0.5154 0.2767 0.2527; 0.0155 0.2233 0.2527; 0.4521 0.8041 0.2391; 0.9521 0.6961 0.2391", "Zr": "0.7419 0.4680 0.7200; 0.2418 0.0324 0.7200; 0.7467 0.9719 0.6276; 0.2467 0.5285 0.6276; 0.7475 0.4706 0.5463; 0.2474 0.0297 0.5463; 0.2474 0.5297 0.4537; 0.7474 0.9705 0.4537; 0.7467 0.4717 0.3724; 0.2467 0.0284 0.3724; 0.7418 0.9678 0.2800; 0.2418 0.5324 0.2800", "O": "0.0924 0.3595 0.6846; 0.5924 0.1409 0.6846; 0.1094 0.8675 0.6617; 0.6095 0.6329 0.6617; 0.4980 0.2710 0.5930; 0.9980 0.2293 0.5930; 0.9996 0.7292 0.5807; 0.4996 0.7711 0.5807; 0.6061 0.1343 0.5118; 0.1060 0.3659 0.5118; 0.1060 0.8659 0.4882; 0.6061 0.6343 0.4882; 0.4996 0.2710 0.4193; 0.9996 0.2292 0.4193; 0.9980 0.7293 0.4070; 0.4980 0.7709 0.4070; 0.6096 0.1327 0.3383; 0.1095 0.3674 0.3383; 0.0925 0.8594 0.3154; 0.5925 0.6407 0.3154"}}, "notes_on_the_results": {"doubts": ["It lies on another cut of the crystal than the one that breaks the fewest bonds, on which it ended higher or left its phase. Like films may lie on either cut, and a difference between them can be mainly due to that.", "The bare film that its change counts from lies on another cut of the crystal, so that change includes rearranging the film from one cut to the other.", "The bare film that its change counts from is only metastable, 0.37 J/m² over one that has left the phase, in r²SCAN+rVV10."]}, "run_times": ["a crystal's r²SCAN+rVV10 relaxation in VASP, with steps from PET-MAD, 2 runs (12 atoms): 274 to 1,361 s each on 16 vCPUs (AMD EPYC).", "a search of the faces with the learned potential PET-MAD, 5 runs (36 to 40 atoms): 168 to 364 s each on 16 vCPUs (AMD EPYC).", "a film's r²SCAN+rVV10 relaxation in VASP, with steps from PET-MAD, 14 runs (36 to 40 atoms): 322 to 2,277 s each on 16 vCPUs (AMD EPYC, Intel Xeon).", "relaxations with the learned potential PET-MAD, 11 runs (36 to 40 atoms): 21 to 85 s each on 8 vCPUs (AMD EPYC, Intel Xeon).", "a film's single points in VASP, in r²SCAN+rVV10, r²SCAN, PBEsol and the LDA, with Bader's charges by critic2, 2 runs (36 to 40 atoms): 501 to 562 s each on 16 vCPUs (AMD EPYC, Intel Xeon).", "a film's one-shot HSE06 single point in VASP, after one in r²SCAN+rVV10, 2 runs (36 to 40 atoms): 342 to 349 s each on 16 vCPUs (Intel Xeon).", "a film's HSE06 single point in VASP, after one in r²SCAN+rVV10, 2 runs (36 to 40 atoms): 1,712 to 1,972 s each on 32 vCPUs (AMD EPYC, Intel Xeon).", "a crystal's single points in VASP, in r²SCAN+rVV10, r²SCAN, PBEsol and the LDA, with Bader's charges by critic2 (12 atoms): 230 s on 8 vCPUs (AMD EPYC).", "a crystal's one-shot HSE06 single point in VASP, after one in r²SCAN+rVV10, 3 runs (12 atoms): 86 to 197 s each on 8 vCPUs (AMD EPYC).", "a crystal's HSE06 single point in VASP, after one in r²SCAN+rVV10 (12 atoms): 710 s on 16 vCPUs (Intel Xeon).", "a crystal's single points in VASP, in r²SCAN+rVV10, r²SCAN, PBEsol and the LDA, with Bader's charges by critic2, 2 runs (12 atoms): 179 to 240 s each on 16 vCPUs (AMD EPYC).", "a crystal's HSE06 single point in VASP, after one in r²SCAN+rVV10, 2 runs (12 atoms): 1,148 to 1,197 s each on 32 vCPUs (AMD EPYC).", "a molecule's r²SCAN+rVV10 relaxation in VASP, and its single points in the other functionals, 2 runs (2 to 3 atoms): 457 to 496 s each on 16 vCPUs (AMD EPYC)."]}